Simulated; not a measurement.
{"formula": "KF", "space_group": "Fm-3m", "property": "the optical frequencies, with the atoms that move in each", "method": {"name": "lattice dynamics at Γ, starting from the crystal as relaxed in SCAN", "program": "VASP 6.6.1", "run_in": "SCAN", "as_run": ["VASP calculated the vibrations at Γ from displacements in SCAN, for the relaxed crystal."], "in_general": "The harmonic frequencies at the zone centre of the primitive cell are calculated in the ground state's own method and magnetic order, for a metal or an insulator. They leave out the longitudinal shift, anharmonicity and the rest of the zone, so they can't show that a crystal is stable. Against 15 or more crystals' measurements, r²SCAN's and HSE06's highest frequency was typically 2 or 3% off, more if soft. Our DFT code gives the force constants, or VASP the forces on displaced atoms, from which our own scripts take them. The scripts impose the crystal's symmetry and the acoustic sum rule, and find the modes."}, "notes": ["VASP calculated the vibrations at Γ from displacements in SCAN, for the relaxed crystal."], "structure": {"cell": {"a": 5.285}, "sites": [["K", "4a", 0, 0, 0], ["F", "4b", 0.5, 0.5, 0.5]], "relaxed_in": "SCAN", "starting_structure": "a measured one from the Crystallography Open Database"}, "values": {"lowest_optical_vibration_at_Γ_in_cm⁻¹": 199, "highest_vibration_at_Γ_without_the_longitudinal_shift_in_cm⁻¹": 199}, "notes_on_the_results": {"notes": ["Optical vibrations at Γ in cm⁻¹: 199 (×3). Its kinetic energy is 67% F and 33% K. In a polar crystal these are the transverse frequencies.", "Each element's frequency in cm⁻¹, if one of its atoms moved in every primitive cell, all in step, with the other atoms held, as a root mean square over sites and directions: K 114 and F 163. That leaves out the forces between an atom and its own copies, the nearest 3.7 Å away, so an atom that moved alone could be far faster. The root mean square of all the frequencies at Γ, with the three acoustic ones as zero, is 141 cm⁻¹."]}, "run_times": {"this_calculation": ["VASP, SCAN forces in one displaced cell for Γ phonons, 2 runs (2 atoms, 6×6×6 k-mesh): 17 s each on 16 vCPUs (AMD EPYC)."]}}